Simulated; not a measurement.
{"formula": "Cu4Ga3AlSe8", "space_group": "P1", "property": "dielectric response", "method": {"name": "r²SCAN perturbation theory, at 0 K", "program": "dft", "known_error": "In our tests against measurements, in r²SCAN, electronic permittivities over 5, in transition metals' compounds, were typically 16% too high (12 crystals), and static ones under 20 in those compounds were 13% off (10, mostly measured at room temperature)."}, "notes": ["In our tests on crystals that have gaps under 1.5 eV and no Pb or Bi, the electronic permittivity was up to 40% off.", "Our six compounds of Cu had electronic permittivities 15 to 38% too high.", "The indices and the reflectance, at normal incidence, hold well below the gap and above the vibrations, and the polarisability is by Clausius and Mossotti's relation. A single permittivity is a mean over directions, and the single index and the reflectance follow from the mean electronic permittivity. The principal indices are listed lowest first, and the birefringence is their spread.", "Tensors have x along a and y in the plane of a and b, and a Born tensor is that of the atom at its site's listed position, with a row for each direction of the field. An element's sites are numbered in the structure's order.", "The listed frequencies are harmonic, at Γ and transverse, with each degenerate set given once. Stability away from Γ wasn't calculated.", "The static permittivity is for a cell that keeps its shape, so it leaves out any part from a piezoelectric strain.", "The remaining notes are on the crystal's structure and ground state.", "r²SCAN puts Cu's and Ag's filled d levels too high, so such a compound's gap is typically 0.6 to 1.1 eV too narrow, and can close."], "caution": "Some of these results are doubtful; see the notes after them.", "values": {"static_permittivity": 11.0, "electronic_permittivity": 8.77, "ionic_permittivity": 2.25, "refractive_index": 2.96, "principal_refractive_indices": [2.959, 2.96, 2.968], "birefringence": 0.009, "reflectance_below_the_gap": 0.245, "electronic_polarisability_Å3_per_formula_unit": 60.0, "static_permittivity_tensor": [[10.8, 0, 0], [0, 11.3, -0.3], [0, -0.3, 10.9]], "electronic_permittivity_tensor": [[8.76, 0, 0], [0, 8.8, -0.02], [0, -0.02, 8.76]], "born_charges_e": [{"site": "Cu1", "mean": 0.87, "tensor": [[0.88, 0, 0.16], [-0.08, 0.86, 0.03], [-0.12, 0.01, 0.87]]}, {"site": "Cu2", "mean": 0.85, "tensor": [[0.84, -0.06, -0.14], [0.09, 0.86, -0.01], [0.07, -0.01, 0.86]]}, {"site": "Cu3", "mean": 0.86, "tensor": [[0.87, 0.14, 0.12], [-0.06, 0.84, 0], [-0.15, 0.02, 0.87]]}, {"site": "Cu4", "mean": 0.88, "tensor": [[0.88, -0.05, -0.07], [0.02, 0.89, -0.01], [0.14, -0.01, 0.87]]}, {"site": "Ga1", "mean": 2.66, "tensor": [[2.62, -0.16, -0.23], [0.17, 2.82, -0.11], [0.17, -0.11, 2.55]]}, {"site": "Ga2", "mean": 2.64, "tensor": [[2.57, 0.13, 0.24], [-0.12, 2.78, -0.13], [-0.25, -0.1, 2.56]]}, {"site": "Ga3", "mean": 2.69, "tensor": [[2.59, 0.02, -0.05], [-0.03, 2.74, -0.07], [0.11, -0.07, 2.75]]}, {"site": "Al", "mean": 2.56, "tensor": [[2.45, 0.16, 0.32], [-0.16, 2.67, -0.09], [-0.31, -0.13, 2.57]]}, {"site": "Se1", "mean": -1.71, "tensor": [[-1.4, -0.06, -0.03], [-0.05, -1.25, 0.35], [0.01, 0.4, -2.49]]}, {"site": "Se2", "mean": -1.79, "tensor": [[-1.93, -0.69, 0.22], [-0.52, -1.82, 0.03], [0.38, 0.18, -1.62]]}, {"site": "Se3", "mean": -1.71, "tensor": [[-1.41, -0.01, -0.02], [0, -2.44, -0.45], [-0.02, -0.5, -1.3]]}, {"site": "Se4", "mean": -1.79, "tensor": [[-1.95, 0.57, -0.4], [0.6, -1.73, 0.21], [-0.19, 0.1, -1.68]]}, {"site": "Se5", "mean": -1.79, "tensor": [[-1.58, 0.01, -0.08], [-0.03, -1.33, 0.33], [0.12, 0.42, -2.47]]}, {"site": "Se6", "mean": -1.71, "tensor": [[-1.94, -0.66, 0.37], [-0.62, -1.75, 0.14], [0.33, 0.13, -1.45]]}, {"site": "Se7", "mean": -1.79, "tensor": [[-1.57, -0.05, -0.09], [0.15, -2.4, -0.39], [0.02, -0.49, -1.4]]}, {"site": "Se8", "mean": -1.72, "tensor": [[-1.92, 0.72, -0.33], [0.64, -1.75, 0.16], [-0.3, 0.14, -1.48]]}], "infrared_active_frequencies_cm-1": [58, 59, 65, 65, 68, 73, 76, 84, 86, 93, 96, 97, 101, 102, 123, 127, 153, 154, 156, 158, 177, 179, 179, 183, 186, 189, 190, 191, 191, 193, 196, 197, 205, 235, 238, 238, 239, 241, 244, 245, 249, 254, 344, 351, 355], "permittivity_that_each_adds": [0.0, 0.0, 0.0, 0.0, 0.0, 0.0, 0.0, 0.03, 0.01, 0.0, 0.0, 0.0, 0.01, 0.01, 0.0, 0.01, 0.01, 0.02, 0.04, 0.03, 0.04, 0.01, 0.0, 0.0, 0.01, 0.04, 0.11, 0.16, 0.08, 0.04, 0.01, 0.0, 0.0, 0.03, 0.26, 0.24, 0.22, 0.09, 0.13, 0.14, 0.02, 0.05, 0.14, 0.12, 0.11], "other_optical_frequencies_cm-1": [], "highest_polar_longitudinal_frequency_cm-1": 363}, "structure": {"cell": {"a": 5.605, "b": 6.813, "c": 10.452, "alpha": 89.42, "beta": 74.45, "gamma": 65.71}, "sites": [["Cu", "1a", 0, 0, 0], ["Cu", "1a", 0.1232, 0.1251, 0.6245], ["Cu", "1a", 0.4986, 0.4992, 0.4999], ["Cu", "1a", 0.6257, 0.624, 0.1252], ["Ga", "1a", 0.3736, 0.3749, 0.8749], ["Ga", "1a", 0.7487, 0.7499, 0.7501], ["Ga", "1a", 0.8751, 0.8743, 0.3748], ["Al", "1a", 0.2499, 0.2493, 0.2497], ["Se", "1a", 0.0655, 0.812, 0.5624], ["Se", "1a", 0.1893, 0.9377, 0.1865], ["Se", "1a", 0.3076, 0.0626, 0.812], ["Se", "1a", 0.435, 0.1882, 0.4369], ["Se", "1a", 0.5621, 0.3117, 0.0637], ["Se", "1a", 0.688, 0.4356, 0.6857], ["Se", "1a", 0.8131, 0.5594, 0.3124], ["Se", "1a", 0.9346, 0.6895, 0.9395]], "relaxed_in": "r²SCAN", "starting_structure": "a guess, made by putting other elements into another crystal's structure, and relaxing or resizing it with learned potentials"}, "ground_state": {"method": "r²SCAN", "program": "dft", "energy_above_hull_meV_per_atom": 1, "magnetic_order": "none"}, "notes_on_the_results": {"notes": ["The k-mesh may be coarse for the vibrations. It wasn't refined further, since a small error in their forces would change the static permittivity by under 4%.", "The least direct gap is only 0.77 eV in r²SCAN, whose gaps are usually too narrow, so the electronic permittivity and the figures that grow with it may be too large. In our tests r²SCAN's ε∞ was 7% above measurement in GaAs, but 29% in Cu₂O, whose band edge has d states.", "Of the 2.25 that the ions add to the mean permittivity, 0.26 comes from the vibration at 238 cm⁻¹ (kinetic energy 51% Se and 48% Ga), 0.24 from that at 238 cm⁻¹ (51% Se and 49% Ga) and 0.22 from that at 239 cm⁻¹ (52% Se and 48% Ga). The lowest vibration that adds 0.1 or more is at 190 cm⁻¹ (65% Se and 32% Cu), and adds 0.11. The polar vibrations' mean frequency, weighted by what each adds and taken over inverse squares, is 228 cm⁻¹. That leaves out those under 154 cm⁻¹, which together add only 0.09.", "The lowest optical vibration's kinetic energy is 45% Se, 39% Cu and 15% Ga, and the highest one's 80% Al and 18% Se."]}, "run_times": {"this_property": ["r²SCAN DFPT Γ-point phonons, permittivity and Born charges with their ground state (16 atoms, 126 k-points, further k-points of its own for the field's response): 11 min on 16 vCPUs (AMD EPYC)."]}}